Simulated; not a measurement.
{"formula": "Sc2TiO5", "space_group": "Cmcm", "property": "spin–orbit splittings at the band edges", "method": {"name": "r²SCAN with spin–orbit coupling", "program": "dft", "known_error": "In our tests on 11 semiconductors with no atom heavier than tellurium, r²SCAN's split-off energies were typically 5% under the measured ones (in Carrier and Wei, arXiv:cond-mat/0403409), while its gaps are usually too narrow, and its spin splittings have had only one test against measurement (Sakano et al., arXiv:1205.3005)."}, "notes": ["The bands, and so the gap, were made self-consistent with spin–orbit coupling, with no atom moved.", "The crystal has an inversion, which with time reversal keeps every level twofold, so no band's spins are split.", "Coordinates of k are in the reciprocal axes of the conventional cell.", "The remaining notes are on the crystal's structure and ground state.", "In a wide-gap oxide of Ti, V, Nb, Ta, Mo or W, the gap in r²SCAN is typically 0 to 15% below the measured edge of absorption, by our tests."], "caution": "The crystal's structure or ground state is in some doubt; see the notes after the results.", "values": {"r²SCAN_gap_without_the_coupling_eV": 3.62, "r²SCAN_gap_with_the_coupling_eV": 3.62, "valence_top_at": "near k = (0.28, 0, 0)", "conduction_bottom_at": "near k = (0, 0.17, 0)", "valence_spin_splitting_meV": 0, "valence_spin_splitting_coefficient_α_eV_Å": 0, "conduction_spin_splitting_meV": 0, "conduction_spin_splitting_coefficient_α_eV_Å": 0}, "structure": {"cell": {"a": 3.872, "b": 10.256, "c": 10.063}, "sites": [["Sc", "8f", 0, 0.142, 0.0649], ["Ti", "4c", 0, 0.8222, 0.25], ["O", "4c", 0, 0.2634, 0.25], ["O", "8f", 0, 0.0488, 0.6205], ["O", "8f", 0, 0.2993, 0.5838]], "relaxed_in": "r²SCAN", "starting_structure": "a calculated one from the Open Quantum Materials Database"}, "ground_state": {"method": "r²SCAN", "program": "dft", "energy_above_hull_meV_per_atom": 7, "magnetic_order": "none"}, "notes_on_the_results": {"notes": ["Without the coupling, neither edge is a threefold level that lies clear of the other bands, so no split-off energy is given.", "The remaining notes are on the crystal's structure and ground state.", "The crystal lies 7 meV per atom above another structure of this formula, one from the Materials Project in space group Cmc2_1."]}, "run_times": {"this_property": ["r²SCAN+SOC single point with band energies (16 atoms, 48 k-points, with a search for the band edges over many further k-points): 12 s on 16 vCPUs (AMD EPYC)."]}}